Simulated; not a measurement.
{"step": "SiI2CH2CHCH2* → CH2CHCH2* + SiI2*", "face": "PtSi(011)", "about": "Part of a network of reactions for the thermal atomic layer deposition of PtSi on itself. The slab was cut from the crystal at rev-vdW-DF2's lattice (a = 5.657, b = 3.626, c = 5.967 Å), and is 8.2 Å thick, with its lowest 50% of atoms held and Si outermost. In rev-vdW-DF2 it had the lowest surface energy of 37 endings of 9 low-index faces that aren't polar, each in its smallest cell, at chemical potentials midway between those of the film's equilibria with its two neighbouring solids. In rev-vdW-DF2's tests of this slab with Cl, CO and an adatom, a finer k-mesh than the energies' moved an energy of adsorption by up to 0.02 eV (1.4%), and more held layers by 0.11 eV (9.7%), where the percentages are of those energies' mean size.", "method": "Plane-wave PAW DFT in our DFT code. rev-vdW-DF2 made the structures and vibrations, from starts that learned potentials proposed, and r²SCAN+rVV10, optB88-vdW and RPBE are single points on those structures. optB88-vdW is close kin to rev-vdW-DF2, so their agreement shows little, and RPBE has no dispersion, so it binds large fragments too weakly. A star marks what is adsorbed. Each fragment is alone in its cell on a clean face, where a film that grows is crowded and rough. Energies are electronic, with no zero-point energy unless they say so. The slab is Pt48Si48, with its lowest 48 atoms held, in a cell of 1.58 nm² by 25 Å, with a dipole correction. Its k-mesh is 2×2 shifted for structures and 2×2 shifted for energies, which are extrapolated from a Gaussian smearing of 0.2 eV. Each energy had a search for lower electronic states. rev-vdW-DF2's also tested for a magnet, and the other methods have spin only where it found one. Wavenumbers are with the slab held still, so by the reduced mass the stretch of a bond to one of its atoms is too low, by up to about half where that atom is much the lighter. Reactants and products are each at their lowest found, and apart, from runs that aren't among those timed here. Atoms count as bonded within 1.22 times the sum of their covalent radii plus 0.1 Å, and hollows of different stacking aren't told apart.", "search": "The learned potential PET-MAD began 36 scans and 80 guesses with the bonds half made, and refined the lowest, which it also tried at 24 other places. Another learned potential climbed from 32 copies of the lowest tops. DFT tried 4 of the lowest paths, and a lower one may exist. Moves between sites and conformers are taken to be faster than the step. One calculator jumped between all these structures, which is the likely cause of any warning on its trajectory's energy.", "known_errors": ["Against 15 barriers of small molecules on Ru, Rh, Ir and NiAl, derived from measurements (three are those of functionals that match molecular beams, one of them RPBE), the mean absolute error was 0.41 eV (46% of the mean size) in rev-vdW-DF2, 0.50 (55%) in r²SCAN+rVV10, 0.35 (39%) in optB88-vdW and 0.16 (18%) in RPBE. On average rev-vdW-DF2 put the 7 from the gas 0.56 eV (77%) too low, the 5 splittings on the surface 0.29 eV (31%) too low and the 3 recombinations 0.28 eV (22%) too high. In rev-vdW-DF2, 29 differences between them of over 0.2 eV (0.87 on average) were 58% off, and 86% had the right sign. So rev-vdW-DF2 missed our pass mark (0.2 eV and 25%, with differences under 50% off and 85% right in sign). RPBE met it. Trends between faces are barely tested. No measured case had a halogen, a precursor or a large ligand, or was on Mo or a silicide.", "A random 162 steps were searched again on PET-MAD alone, about three times as hard and from another seed. In rev-vdW-DF2 its top was over 0.1 eV lower (about 14% of a typical barrier) in 24, and that much higher in 11. Only 10 of the lower ones were converged saddles that lead to the products, and those were at most 0.5 eV lower.", "As a test of the program alone, VASP made r²SCAN+rVV10 single points on the same structures for 1099 steps of smaller fragments without spin. Its barriers differed from our DFT code's by a mean 0.004 eV (0.6% of their mean size), and by at most 0.03."], "outcome": "The top is a saddle that was converged on DFT's forces, with a negative curvature along its mode. DFT relaxations from its two sides gave the structures before and after it. Those could stop at 0.05 eV/Å, so either may be a shelf and no true minimum.", "reaction_energy_eV": {"rev-vdW-DF2": 0.37, "r²SCAN+rVV10": 0.48, "optB88-vdW": 0.38, "RPBE": 0.33, "range": "0.15 eV, 38% of their mean size (0.11 eV without RPBE)", "signs": "agree"}, "in_rev-vdW-DF2": {"apart": {"SiI2CH2CHCH2*": "C to 1 Si (×2); Si to 1 Pt; I to 1 Si", "CH2CHCH2*": "C to 1 Si (×2); C to 1 Pt", "SiI2*": "Si to 2 Pt and 1 Si"}, "along_the_path": {"before": {"eV_against_the_top_on_the_structures_mesh": -0.56, "parting_C6–Si9_Å": 1.95, "bonded": "C to 1 Si; Si to 1 Si"}, "top": {"eV_against_the_top_on_the_structures_mesh": 0.0, "parting_C6–Si9_Å": 2.79, "bonded": "C to 1 Si; Si to 1 Si"}, "after": {"eV_against_the_top_on_the_structures_mesh": -0.7, "parting_C6–Si9_Å": 3.77, "bonded": "C to 1 Si; Si to 1 Pt and 1 Si; I to 1 Si"}}, "at_the_top": {"bonds_to_the_slab_Å": {"C1–Si(s)": [1.93], "Si9–Si(s)": [2.29]}, "own_bonds_Å": {"C1–C4": 1.48, "C4–C6": 1.35, "Si9–I10": 2.46, "Si9–I11": 2.48}, "bader_charge_e": -0.64, "bader_charges_e": {"C1": -0.61, "C4": -0.01, "C6": -0.11, "Si9": 0.69, "I10": -0.39, "I11": -0.38}, "work_function_eV": {"clean": 5.07, "with_it": 4.56}, "largest_move_of_a_slab_atom_Å": 0.18, "wavenumbers_cm-1": "162i 13 25 30 48 53 85 96 112 138 158 249 368 379 402 508 698 742 867 918 984 1017 1082 1178 1275 1365 1403 1564 2928 2994 3029 3039 3119", "structure_Å": "C1 0.00 0.00 1.84; H2 0.71 -0.83 1.97; H3 0.50 0.94 2.12; C4 -1.24 -0.18 2.62; H5 -1.89 0.69 2.72; C6 -1.62 -1.34 3.21; H7 -2.45 -1.35 3.92; H8 -0.99 -2.23 3.18; Si9 -3.79 -2.50 1.89; I10 -5.47 -0.96 2.80; I11 -3.66 -4.58 3.22; Si(s) -0.32 0.22 -0.05; Si(s) -2.78 -2.35 -0.16"}}, "run_times": ["a search for a fragment's poses with the learned potential PET-MAD (107 atoms): 496 s on 16 vCPUs (AMD EPYC).", "a search for a step's saddles with the learned potential PET-MAD (107 atoms): 3,974 s on 16 vCPUs (AMD EPYC).", "rev-vdW-DF2 search for a saddle and its ends in our DFT code, with the learned potential PET-MAD choosing the steps, 2 runs (107 atoms): 485 to 9,895 s each on 16 vCPUs (AMD EPYC, Intel Xeon).", "rev-vdW-DF2 relaxation of a slab in our DFT code (96 atoms): 43 s on 16 vCPUs (AMD EPYC).", "rev-vdW-DF2 single point on a slab in our DFT code, with a search for lower electronic states, 3 runs (96 to 107 atoms): 25 to 410 s each on 16 vCPUs (AMD EPYC, Intel Xeon).", "r²SCAN+rVV10 single point on a slab in our DFT code, with a search for lower electronic states, 2 runs (96 to 107 atoms): 137 to 558 s each on 16 vCPUs (AMD EPYC, Intel Xeon).", "optB88-vdW single point on a slab in our DFT code, with a search for lower electronic states, 2 runs (96 to 107 atoms): 42 to 116 s each on 16 vCPUs (AMD EPYC, Intel Xeon).", "RPBE single point on a slab in our DFT code, with a search for lower electronic states, 2 runs (96 to 107 atoms): 25 to 32 s each on 16 vCPUs (AMD EPYC).", "searches for saddles and their ends with a learned potential, and not DFT (107 atoms): 18 s on one shared H100.", "rev-vdW-DF2 force constants of an adsorbate by finite differences in our DFT code, 2 runs (107 atoms): 709 to 905 s each on 16 vCPUs (AMD EPYC)."]}